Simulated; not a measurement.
{"formula": "VO2", "space_group": "C2/m", "property": "magnetic ground state among collinear orders", "method": {"name": "r²SCAN", "program": "dft", "known_error": "On oxides and halides that come out as metals without a U in our tests, it told rightly whether a magnet has a net moment or is an antiferromagnet in 25 of 44, and gave moments to 32 of 38 that have no magnetic order. Its competing phases and elements may have used one too. Put on one zero, their energies agreed within 0.13 meV per atom in nine of ten, but about one magnetic run in fifty ended in another state."}, "notes": ["The moments are spins alone, and a site's is that within a sphere whose radius is about 0.4 of its atom's shortest bond.", "A label such as V1 counts that element's sites, in the structure's order.", "The polarisation is averaged over about 0.1 eV.", "Without a U, r²SCAN can turn an insulating oxide or halide with moments into a metal.", "r²SCAN can give a metal moments that are too large, or that the real one lacks, and can choose the wrong order."], "caution": "Some of these results are doubtful; see the notes after them.", "structure": {"cell": {"a": 11.998, "b": 3.655, "c": 6.439, "beta": 106.64}, "sites": [["V", "4i", 0.1012, 0, 0.1896], ["V", "4i", 0.1927, 0, 0.7706], ["O", "4i", 0.0607, 0, 0.8715], ["O", "4i", 0.1346, 0, 0.5068], ["O", "4i", 0.2693, 0, 0.1582], ["O", "4i", 0.3624, 0, 0.7905]], "relaxed_in": "r²SCAN", "starting_structure": "a measured one from the Crystallography Open Database"}, "values": {"magnetic_order": "ferromagnetic", "kind_of_order_is_decided_in_this_method": true, "net_moment_μB_per_formula_unit": 1.0, "magnetisation_T": 0.34, "site_moments_μB": {"V1": 1.05, "V2": 0.57, "O1": -0.06, "O2": -0.1, "O4": -0.07}, "spin_polarisation_at_fermi_level_percent": 100, "whole_band_gap_of_the_insulating_spin_eV": 3.66, "list_of_orders": [{"order": "parallel spins", "energy_meV_per_magnetic_atom": 0}, {"order": "spins opposed in none of the V1–V1 pairs at 2.91 Å, all of the V1–V2 pairs at 3.03 Å, none at 3.58 Å, none at 3.61 Å and none of the V1–V1 pairs at 3.66 Å", "energy_meV_per_magnetic_atom": 12.4}, {"order": "spins opposed in all of the V1–V1 pairs at 2.91 Å, none of the V1–V2 pairs at 3.03 Å, none at 3.58 Å, none at 3.61 Å and none of the V1–V1 pairs at 3.66 Å", "energy_meV_per_magnetic_atom": 21}, {"order": "spins opposed in all of the V1–V1 pairs at 2.91 Å, half of the V1–V2 pairs at 3.03 Å, all at 3.58 Å, all at 3.61 Å and all of the V1–V1 pairs at 3.66 Å (0.4 to 0.8 μB on V)", "energy_meV_per_magnetic_atom": 113}]}, "ground_state": {"method": "r²SCAN", "program": "dft", "energy_above_hull_meV_per_atom": 0}, "notes_on_the_results": {"notes": ["By their coarse meshes of k-points, the list's energies can be several meV off.", "The pairs that O bridges at over 140° are V–O–V at 3.58 to 3.66 Å (147 to 167°).", "This is the lowest state found from 26 collinear starts. The list's distances and energies, per V, are from rougher runs with fewer k-points, on the structure relaxed from parallel spins. With the two compared states relaxed and with the full k-points, the best other state lies 10.2 meV per V higher. The list leaves out further states, from +32 up.", "It is a half-metal, with its gap in the minority spin."]}}